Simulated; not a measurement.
{"formula": "C40H16Br2N8O2", "space_group": "C2", "property": "band gap", "method": {"name": "HSE06, without phonons or spin–orbit coupling, but for the values that name the coupling", "program": "dft", "known_error": ""}, "notes": ["Coordinates of k are in the reciprocal axes of the conventional cell."], "values": {"band_gap_eV": 1.6, "gap_type": "direct", "valence_top_at": "Γ", "conduction_bottom_at": "Γ", "least_direct_gap_eV": 1.6, "band_gap_with_spin_orbit_eV": 1.6}, "structure": {"cell": {"a": 26.279, "b": 7.173, "c": 8.774, "beta": 100.85}, "sites": [["C", "4c", 0.0285, 0, 0.0074], ["C", "4c", 0.0417, 0.8378, 0.2622], ["C", "4c", 0.0509, 0.0845, 0.8934], ["C", "4c", 0.0615, 0.9215, 0.1389], ["C", "4c", 0.0739, 0.7793, 0.3949], ["C", "4c", 0.0873, 0.2886, 0.4325], ["C", "4c", 0.0904, 0.4132, 0.1767], ["C", "4c", 0.0929, 0.5453, 0.9235], ["C", "4c", 0.1051, 0.0782, 0.8996], ["C", "4c", 0.116, 0.3448, 0.3188], ["C", "4c", 0.1165, 0.9295, 0.1511], ["C", "4c", 0.1192, 0.4793, 0.0701], ["C", "4c", 0.1279, 0.7985, 0.4077], ["C", "4c", 0.1371, 0.0032, 0.026], ["C", "4c", 0.1494, 0.8674, 0.2885], ["C", "4c", 0.1707, 0.3381, 0.3549], ["C", "4c", 0.1739, 0.4772, 0.1076], ["C", "4c", 0.1959, 0.2659, 0.5007], ["C", "4c", 0.1993, 0.4046, 0.2487], ["C", "4c", 0.204, 0.5516, 0.0036], ["H", "4c", 0.0003, 0.821, 0.2522], ["H", "4c", 0.0373, 0.2093, 0.6948], ["H", "4c", 0.0485, 0.414, 0.1505], ["H", "4c", 0.0585, 0.7192, 0.4901], ["H", "4c", 0.121, 0.1382, 0.8051], ["H", "4c", 0.1787, 0.0041, 0.0329], ["H", "4c", 0.1911, 0.8761, 0.2978], ["H", "4c", 0.2411, 0.4035, 0.2761], ["O", "4c", 0.0193, 0.1765, 0.7794], ["N", "4c", 0.0655, 0.2484, 0.5299], ["N", "4c", 0.0709, 0.594, 0.8035], ["N", "4c", 0.2154, 0.2069, 0.6201], ["N", "4c", 0.2292, 0.6146, 0.9217], ["Br", "4c", 0.1704, 0.7211, 0.5961]], "relaxed_in": "r²SCAN+rVV10", "starting_structure": "a measured one from the Crystallography Open Database"}, "ground_state": {"method": "r²SCAN+rVV10", "program": "dft", "energy_above_hull_meV_per_atom": 369, "band_gap_eV": 0.98, "magnetic_order": "none"}, "notes_on_the_results": {"notes": ["The valence bands are as high at the zone-boundary point k = (1, 0, 0), to within 0.01 eV.", "Spin–orbit coupling doesn't change the gap in r²SCAN on this structure, and so is taken not to change HSE06's."]}, "run_times": {"this_property": ["HSE06 single point with band energies (68 atoms, 15 k-points, bands at 5 k-points): 1.8 min on 32 vCPUs (Intel Xeon).", "r²SCAN single point, 2 runs (68 atoms): 11 s (15 k-points) and 57 s (64 k-points) on 16 vCPUs.", "r²SCAN single point with band energies, 2 runs (68 atoms, 36 k-points): 55 s (bands at 12 k-points) and 2.8 min (bands at 66 k-points) on 16 vCPUs (Intel Xeon).", "r²SCAN+SOC single point with band energies (68 atoms, 25 k-points, with a search for the band edges over many further k-points): 6.0 min on 16 vCPUs (Intel Xeon).", "Together these used 3.8 vCPU-hours.", "Of these, the runs added for a study of the band edges with spin–orbit coupling (methods run: r²SCAN, r²SCAN+SOC) used 2.9 vCPU-hours.", "A calculation may also rest on runs that weren't added for it."]}}